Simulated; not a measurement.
{"formula": "C10H6CoN6NaO8", "space_group": "P-1", "property": "effective masses", "method": {"name": "r²SCAN+rVV10 without spin–orbit coupling or phonons, as the bare bands' conductivity masses, averaged over each edge's carriers at 300 K", "program": "The DFT code and BoltzTraP2 26.3.1"}, "notes": ["A carrier's mass is the harmonic mean over directions.", "The distance to the next band is the least at one k-point, among the states within 0.1 eV of the edge.", "A density-of-states mass gives the effective density of states at 300 K, and can lie under the conductivity mass where a band isn't parabolic.", "Values are capped at 50 mₑ. A heavier mass is only rough, and the interpolation's noise can make it far too light.", "Coordinates of k are in the reciprocal axes of the conventional cell.", "The remaining notes are on the crystal's structure and ground state.", "The gap in r²SCAN+rVV10 is typically 20 to 30% too narrow, by our tests."], "caution": "Some of these results are doubtful; see the notes after them.", "structure": {"cell": {"a": 6.057, "b": 7.029, "c": 8.81, "alpha": 98.58, "beta": 100.79, "gamma": 112.69}, "sites": [["Na", "1a", 0, 0, 0], ["Co", "1f", 0.5, 0, 0.5], ["C", "2i", 0.0483, 0.6124, 0.3449], ["C", "2i", 0.0748, 0.5786, 0.7719], ["C", "2i", 0.2644, 0.4943, 0.1322], ["C", "2i", 0.3573, 0.1494, 0.7434], ["C", "2i", 0.3896, 0.6863, 0.2446], ["O", "2i", 0.2456, 0.1708, 0.8433], ["O", "2i", 0.2751, 0.9884, 0.6235], ["O", "2i", 0.3084, 0.2857, 0.4319], ["O", "2i", 0.3429, 0.107, 0.2247], ["N", "2i", 0.033, 0.3605, 0.1242], ["N", "2i", 0.2811, 0.7402, 0.3525], ["N", "2i", 0.3655, 0.1501, 0.3702], ["H", "2i", 0.0364, 0.3364, 0.569], ["H", "2i", 0.2643, 0.6852, 0.7795], ["H", "2i", 0.3509, 0.4457, 0.0464]], "relaxed_in": "r²SCAN+rVV10", "starting_structure": "a measured one from the Crystallography Open Database"}, "values": {"electron_mass_mₑ": 9.1, "electron_masses_by_direction_mₑ": {"at 3° from [111]": 4.5, "at 14° from [11−1]": 11, "at 10° from [1−10]": "over 50"}, "electron_density_of_states_mass_mₑ": 11, "effective_density_of_conduction_states_at_300_K_per_cm3": 8.8e+20, "conduction_bottom_at": "near k = (0.33, 0.2, −0.46)", "distance_to_the_next_conduction_band_eV": 0.06, "hole_mass_mₑ": 16, "hole_masses_by_direction_mₑ": {"at 8° from [1−11]": 7.0, "at 20° from [011]": 27, "at 27° from the normal to the bc plane": "over 50"}, "hole_density_of_states_mass_mₑ": 12, "effective_density_of_valence_states_at_300_K_per_cm3": 1e+21, "valence_top_at": "Γ", "distance_to_the_next_valence_band_eV": 0.03}, "ground_state": {"method": "r²SCAN+rVV10", "program": "dft", "energy_above_hull_meV_per_atom": 346, "magnetic_order": "none"}, "notes_on_the_results": {"notes": ["Electrons, whose edge lies at a point near k = (0.33, 0.2, −0.46): 4.54 mₑ at 3° from [111], 11.0 at 14° from [11−1] and 53 at 10° from [1−10], with a harmonic mean of 9.10. Their density-of-states mass, with all bands and valleys, is 10.7 mₑ. At the edge's own wavevector, the next band lies 0.30 eV higher. Among the states within 0.1 eV of the edge, that vertical distance falls to about 0.06 eV.", "Holes, whose edge lies at Γ: 7.03 mₑ at 8° from [1−11], 27.4 at 20° from [011] and 80 at 27° from the normal to the bc plane, with a harmonic mean of 15.7. Their density-of-states mass, with all bands and valleys, is 11.6 mₑ. At the edge's own wavevector, the next band lies 0.16 eV lower. Among the states within 0.1 eV of the edge, that vertical distance falls to about 0.03 eV."], "on_the_method": {"known_error": "We have no test on bands as narrow as its electrons' and holes', whose masses depend strongly on the functional, and whose real carriers often hop as small polarons."}}, "run_times": {"this_property": ["r²SCAN+rVV10 single point with band energies, 5 runs (32 atoms, 40 k-points): from 8 s (bands at 1 k-point) to 28 s (bands at 320 k-points) on 16 vCPUs (AMD EPYC), summing to 1.8 min.", "BoltzTraP2, band interpolation and Boltzmann transport (32 atoms, 5 bands, 369 irreducible k-points): 4 s on 4 vCPUs (AMD EPYC).", "Together these used 29 vCPU-minutes."]}}